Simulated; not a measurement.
{"formula": "SiC", "crystal": "3C-SiC", "space_group": "F-43m", "property": "how much a point defect lowers the lattice thermal conductivity", "of": {"defect": "Mn between the atoms", "charge": 1, "unpaired_electrons": 0, "masses_amu": {"Mn": 54.9}, "1e20_per_cm3_as_percent_of_the_atoms": 0.1}, "series": ["Defects between the atoms in 3C-SiC, at a charge of +1, as scatterers of heat", "Mn between the atoms in 3C-SiC, at each charge, as a scatterer of heat", "Mn between the atoms in different crystals, at a charge of +1, as a scatterer of heat"], "method": {"programs": "VASP 6.6.1 for the forces, phono3py 4.13 for three-phonon scattering and the Boltzmann equation, FourPhonon 1.3 for four-phonon scattering, and our own scripts for the sum over the three lowest branches, isotope scattering (by Tamura's formula), relaxations, force constants and T-matrix", "steps": ["The defect's spin and starting structure were taken from a separate search of ours in VASP, among several structures.", "It was relaxed in r²SCAN in supercells of 64 and 216 sites, and from r²SCAN's structure in HSE06 and in PBEsol in 64, each at that method's own lattice constants, in a uniform background charge. Since one k-point can distort a defect in the small supercell, r²SCAN relaxed it there with 4 symmetric ones, and the force that one alone then leaves was taken out of the other two methods' relaxations. Its distances and stretching constants are given for the large supercell in r²SCAN, and for the small one in the other two.", "In each of those, force constants were calculated for the guest and its first neighbours, and for any far-moved or spin-bearing atoms and their neighbours, by moves of ±0.02 Å, with symmetry used for equivalent atoms. HSE06 and PBEsol take the change from the small supercell to the large one from r²SCAN. Further out, to about 8 Å, the change in the force constants comes from the defect's strain and the pure crystal's third-order constants.", "Each phonon's rate of scattering is the T-matrix's, which holds to all orders for one defect in an endless crystal (after Mingo and others, 2010). It's averaged over the defect's orientations, multiplied by the concentration, and added to the phonon's other rates. A rate that is given for a frequency is a weighted mean over the phonons within about 12% of it, each scaled to it as the fourth power (or within about 20% and as the square, for the pure crystal's). So near a sharp resonance it can be far from the rate at that very frequency. Mass and bonds interfere, so their separate parts don't add up to the whole. A resonance here is a frequency at which one scattering channel's phase shift rises through an odd multiple of π/2, where that channel scatters as strongly as it can. It may be sharp or very broad, and is counted only if the shift goes on by at least 0.1π before it falls back. The shifts are found with the crystal's spectrum smoothed over about 0.2% of its highest frequency, so a resonance that needs a sharper feature of that spectrum, such as a flat band's edge, isn't counted. In 200 tests on coarser grids of frequencies and wavevectors, 96% gave the same result within 3%. In the others the lowest resonance moved by up to 60%, or was found on only one grid.", "The pure crystal was relaxed in each method, at 0 K and with no thermal expansion. HSE06's was relaxed in r²SCAN with the hybrid's change in the forces and stress added, as found in a supercell of 64 atoms.", "Its harmonic force constants come from moving each atom by ±0.02 Å, in r²SCAN in a supercell of 216 atoms. HSE06's and PBEsol's are those, plus the method's own difference from r²SCAN in 64 atoms. Each supercell has one k-point, away from Γ, and a cutoff of 420 eV. The dipoles' long-range part has VASP's Born charges in PBEsol, and the electronic permittivity in r²SCAN from our DFT code. It's multiplied by 1.02 in HSE06 and 0.92 in PBEsol, as fitted to their distant force constants.", "Its third- and fourth-order constants were fitted to the forces in small, randomly shaken supercells, in r²SCAN and in PBEsol. HSE06 has no fit of its own. It takes r²SCAN's, with the third order multiplied by 1.02, the ratio of the two methods' cubic forces in one shaken supercell.", "The conductivity is the lattice's alone, with three-phonon, four-phonon and natural isotope scattering, and is a mean over directions unless one is named. Relaxation times were summed over a mesh of 29,791 wavevectors, except in the three lowest branches, which our own script summed over 6,000 distinct ones that crowd towards Γ. There the three- and four-phonon rates are interpolated, with the three-phonon ones near Γ calculated on meshes two and four times as fine. For longer waves than were calculated, both are taken to fall as the square of the frequency. What the full solution of the Boltzmann equation adds to the relaxation times' result was taken from a mesh of 9,261 wavevectors, and the tunnelling between branches was added."], "known_error": "This method missed our pass mark against measurements at 300 K. For 11 impurities that give few free carriers, r²SCAN's added thermal resistivity is typically off by a factor of 1.6, either way, where the mark was 1.5. The worst three are off by 2.5 to 3, and the conductivity itself typically by 22%. Of 21 pairs of their samples that differ clearly, 15 are in the right order. A twelfth impurity gave no result. No interstitial is in that check. It's much worse for dopants that give free carriers. For five in Si, 3C-SiC and GaN, the measured added resistivity is typically four times r²SCAN's, and can be far more, probably because the carriers' own scattering is left out. So these values aren't those of a crystal with that many free carriers. The change in the force constants is cut off beyond the nearest atoms, in every method alike. Against r²SCAN's own forces for a frozen sound wave, on ten dopants, that put the bonds' part of the scattering off by about 10% in the middle of the acoustic band, and by a typical factor of 1.5 (2.7 at worst) at the lowest frequencies tested, either way. Against published calculations of 12 defects, r²SCAN's added resistivity is within 40% for nine. For three shallow dopants it's about two to four times smaller than theirs, which we haven't explained."}, "results": {"r²SCAN": {"mean_conductivity_at_300_K_without_free_carriers_W_per_m_K": {"pure": 477, "1e17 per cm³": 476, "1e18 per cm³": 469, "1e19 per cm³": 412, "1e20 per cm³": 235, "1e21 per cm³": 83.3}, "defects_per_cm3_that_lower_it_by": {"a tenth": 6.8e+18, "half": 9.7e+19}, "with_1e20_defects_per_cm3": {"fall_at_300_K_percent": 51, "added_thermal_resistivity_at_300_K_m_K_per_kW": 2.2, "conductivity_at_300_K_with_part_of_the_scattering_W_per_m_K": {"the change of the bonds alone, as if the guest had no mass": 315}, "other_conductivities_W_per_m_K": {"at 200 K": {"pure": 921, "with_defects": 352}, "at 400 K": {"pure": 317, "with_defects": 181}, "at 600 K": {"pure": 190, "with_defects": 127}, "with boundaries that limit free paths to 20 nm, at 300 K": {"pure": 37.9, "with_defects": 29.0}, "with boundaries that limit free paths to 100 nm, at 300 K": {"pure": 115, "with_defects": 65.4}, "with boundaries that limit free paths to 1000 nm, at 300 K": {"pure": 282, "with_defects": 124}}, "below_which_half_of_the_heat_is_carried_by_relaxation_times_at_300_K": {"frequency_THz": {"pure": 5.7}, "free_path_nm": {"pure": 470}}, "mean_scattering_rates_of_phonons_at_300_K_per_ns": {"2 THz": {"by_the_defects": 0.31, "by_their_bonds_alone": 0.041, "in_the_pure_crystal": 1.9}, "3 THz": {"by_the_defects": 1.8, "by_their_bonds_alone": 0.24, "in_the_pure_crystal": 9.2}, "4 THz": {"by_the_defects": 6.3, "by_their_bonds_alone": 0.91, "in_the_pure_crystal": 8.1}, "6 THz": {"by_the_defects": 36, "by_their_bonds_alone": 6.7, "in_the_pure_crystal": 25}, "8 THz": {"by_the_defects": 110, "by_their_bonds_alone": 76, "in_the_pure_crystal": 28}, "12 THz": {"by_the_defects": 120, "by_their_bonds_alone": 120, "in_the_pure_crystal": 100}}}, "lowest_resonance": "none up to 13 THz, below which over 90% of the pure crystal's heat is carried", "the_guest's_neighbours": [{"to": "4 Si", "distance_Å": 2.07, "stretching_constant_eV_per_Å2": 15.8}, {"to": "6 C", "distance_Å": 2.18, "stretching_constant_eV_per_Å2": 5.6}], "principal_stiffnesses_against_moving_that_atom_alone_eV_per_Å2": {"Mn": [37.1, 37.1, 37.1]}}, "HSE06": {"mean_conductivity_at_300_K_without_free_carriers_W_per_m_K": {"pure": 517, "1e17 per cm³": 516, "1e18 per cm³": 508, "1e19 per cm³": 447, "1e20 per cm³": 251, "1e21 per cm³": 86.5}, "defects_per_cm3_that_lower_it_by": {"a tenth": 6.8e+18, "half": 9.3e+19}, "with_1e20_defects_per_cm3": {"fall_at_300_K_percent": 51, "added_thermal_resistivity_at_300_K_m_K_per_kW": 2.0, "conductivity_at_300_K_with_part_of_the_scattering_W_per_m_K": {"the change of the bonds alone, as if the guest had no mass": 339}, "other_conductivities_W_per_m_K": {"at 200 K": {"pure": 986, "with_defects": 370}, "at 400 K": {"pure": 344, "with_defects": 194}, "at 600 K": {"pure": 207, "with_defects": 137}, "with boundaries that limit free paths to 20 nm, at 300 K": {"pure": 39.1, "with_defects": 30.5}, "with boundaries that limit free paths to 100 nm, at 300 K": {"pure": 121, "with_defects": 70.2}, "with boundaries that limit free paths to 1000 nm, at 300 K": {"pure": 305, "with_defects": 134}}, "below_which_half_of_the_heat_is_carried_by_relaxation_times_at_300_K": {"frequency_THz": {"pure": 5.8}, "free_path_nm": {"pure": 510}}, "mean_scattering_rates_of_phonons_at_300_K_per_ns": {"2 THz": {"by_the_defects": 0.31, "by_their_bonds_alone": 0.043, "in_the_pure_crystal": 1.9}, "3 THz": {"by_the_defects": 1.8, "by_their_bonds_alone": 0.25, "in_the_pure_crystal": 8.5}, "4 THz": {"by_the_defects": 6.3, "by_their_bonds_alone": 0.93, "in_the_pure_crystal": 7.4}, "6 THz": {"by_the_defects": 34, "by_their_bonds_alone": 6.6, "in_the_pure_crystal": 22}, "8 THz": {"by_the_defects": 94, "by_their_bonds_alone": 68, "in_the_pure_crystal": 28}, "12 THz": {"by_the_defects": 110, "by_their_bonds_alone": 120, "in_the_pure_crystal": 91}}}, "lowest_resonance": "none up to 13 THz, below which over 90% of the pure crystal's heat is carried", "the_guest's_neighbours": [{"to": "4 Si", "distance_Å": 2.06, "stretching_constant_eV_per_Å2": 15.8}, {"to": "6 C", "distance_Å": 2.17, "stretching_constant_eV_per_Å2": 6.3}], "principal_stiffnesses_against_moving_that_atom_alone_eV_per_Å2": {"Mn": [38.2, 38.2, 38.2]}}, "PBEsol": {"mean_conductivity_at_300_K_without_free_carriers_W_per_m_K": {"pure": 463, "1e17 per cm³": 462, "1e18 per cm³": 455, "1e19 per cm³": 400, "1e20 per cm³": 225, "1e21 per cm³": 78.2}, "defects_per_cm3_that_lower_it_by": {"a tenth": 7e+18, "half": 9.3e+19}, "with_1e20_defects_per_cm3": {"fall_at_300_K_percent": 51, "added_thermal_resistivity_at_300_K_m_K_per_kW": 2.3, "conductivity_at_300_K_with_part_of_the_scattering_W_per_m_K": {"the change of the bonds alone, as if the guest had no mass": 301}, "other_conductivities_W_per_m_K": {"at 200 K": {"pure": 892, "with_defects": 336}, "at 400 K": {"pure": 306, "with_defects": 173}, "at 600 K": {"pure": 182, "with_defects": 121}, "with boundaries that limit free paths to 20 nm, at 300 K": {"pure": 37.5, "with_defects": 28.8}, "with boundaries that limit free paths to 100 nm, at 300 K": {"pure": 113, "with_defects": 65.1}, "with boundaries that limit free paths to 1000 nm, at 300 K": {"pure": 279, "with_defects": 123}}, "below_which_half_of_the_heat_is_carried_by_relaxation_times_at_300_K": {"frequency_THz": {"pure": 5.5}, "free_path_nm": {"pure": 510}}, "mean_scattering_rates_of_phonons_at_300_K_per_ns": {"2 THz": {"by_the_defects": 0.36, "by_their_bonds_alone": 0.047, "in_the_pure_crystal": 2.6}, "3 THz": {"by_the_defects": 2.1, "by_their_bonds_alone": 0.28, "in_the_pure_crystal": 8.7}, "4 THz": {"by_the_defects": 7.5, "by_their_bonds_alone": 1.1, "in_the_pure_crystal": 7.2}, "6 THz": {"by_the_defects": 39, "by_their_bonds_alone": 9.7, "in_the_pure_crystal": 25}, "8 THz": {"by_the_defects": 110, "by_their_bonds_alone": 96, "in_the_pure_crystal": 32}, "12 THz": {"by_the_defects": 120, "by_their_bonds_alone": 120, "in_the_pure_crystal": 100}}}, "lowest_resonance": "none up to 13 THz, below which over 90% of the pure crystal's heat is carried", "the_guest's_neighbours": [{"to": "4 Si", "distance_Å": 2.08, "stretching_constant_eV_per_Å2": 15.6}, {"to": "6 C", "distance_Å": 2.17, "stretching_constant_eV_per_Å2": 5.4}], "principal_stiffnesses_against_moving_that_atom_alone_eV_per_Å2": {"Mn": [36.1, 36.1, 36.1]}}}, "agreement": "At 300 K, 1e20 of these defects per cm³ lower the mean conductivity by 51% in r²SCAN, 51% in HSE06 and 51% in PBEsol. So the methods agree closely on the added resistivity, whose largest value is 1.11 times the smallest. None of them has a resonance in the range that was searched.", "structure": {"host": {"cell_in_Å": {"r²SCAN": {"a": 4.354}, "HSE06": {"a": 4.344}, "PBEsol": {"a": 4.358}}, "sites_in_r²SCAN": [["Si", "4a", 0.0, 0.0, 0.0], ["C", "4c", 0.25, 0.25, 0.25]], "starting_structure": "a measured one from the Crystallography Open Database"}, "the_guest's_place_in_r²SCAN_as_fractions_of_the_cell": [0.25, 0.25, 0.75], "nearby_atoms_in_r²SCAN_in_Å_from_the_guest_with_x_along_a_and_y_in_the_plane_of_a_and_b": [["Mn", 0.0, 0.0, 0.0], ["Si", -1.2, -1.2, 1.2], ["Si", 1.2, 1.2, 1.2], ["Si", -1.2, 1.2, -1.2], ["Si", 1.2, -1.2, -1.2], ["C", 0.0, 0.0, 2.18], ["C", -2.18, 0.0, 0.0], ["C", 0.0, 2.18, 0.0], ["C", 0.0, -2.18, 0.0], ["C", 2.18, 0.0, 0.0], ["C", 0.0, 0.0, -2.18]]}, "notes": {"on all the methods": ["These values are for this defect alone, spread at random, with no clusters or precipitates. The higher concentrations may be far more than the crystal can dissolve.", "A charged defect comes with free carriers or with other defects that balance its charge, and their own scattering is left out, as is any heat that carriers conduct. For a shallow dopant, the free carriers can scatter more than the dopant does.", "The charge's pull on the ions is included only within the supercell. In 16 tests in r²SCAN, carrying it on to 11 Å by Coulomb's law typically raised the added resistivity by about 10% (from −4 to +21%), so it's probably a little low here, unless other charges screen that pull. The rates at the lowest frequencies typically rose by half, and at most nearly threefold, while some others fell. In 56 more tests it moved the lowest resonance by over 10% in about a tenth, and at most by a factor of two.", "Spin–orbit coupling is left out.", "In r²SCAN, the added resistivity at 1e20 per cm³ changes by 4.8% without the finest mesh of wavevectors, by relaxation times.", "The pure crystal's own force constants and scattering rates were calculated once beforehand, in 93 core-hours, which the runs below leave out.", "VASP prints its BRMIX warning once in a charged cell's first, rough run, since that starts from neutral atoms' density. That one is harmless."]}, "run_times": ["r²SCAN relaxation in VASP, 2 runs (65 to 217 atoms): 343 to 1,115 s each on 32 vCPUs (Intel Xeon).", "r²SCAN relaxation in VASP (65 atoms): 165 s on 16 vCPUs (AMD EPYC).", "r²SCAN force constants in VASP (65 atoms): 372 s on 16 vCPUs (Intel Xeon).", "the change in the force constants, and the supercell's stability, 4 runs: 2 s each on 4 vCPUs (AMD EPYC, Intel Xeon).", "r²SCAN force constants in VASP, 3 runs (217 atoms): 1,243 to 1,481 s each on 32 vCPUs (AMD EPYC).", "the T-matrix, and the Boltzmann equation in phono3py, 3 runs: 348 to 491 s each on 16 vCPUs (AMD EPYC).", "the scattering's phase shifts, for any resonances, 3 runs: 57 to 87 s each on 16 vCPUs (AMD EPYC).", "HSE06 relaxation in VASP (65 atoms): 252 s on 16 vCPUs (Intel Xeon).", "HSE06 force constants in VASP (65 atoms): 666 s on 16 vCPUs (Intel Xeon).", "PBEsol relaxation in VASP (65 atoms): 42 s on 16 vCPUs (Intel Xeon).", "PBEsol force constants in VASP (65 atoms): 162 s on 16 vCPUs (Intel Xeon)."]}